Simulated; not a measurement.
{"formula": "Ca2PtGa", "space_group": "R3m", "property": "electric field gradients and quadrupole couplings", "method": {"name": "r²SCAN+rVV10", "program": "dft", "known_error": "These runs use's own PAW data, which differ from the ground state's."}, "notes": ["The gradients are for atoms at rest. Vzz is the tensor's principal value of largest size. A coupling is the size of eQVzz/h, for the isotope's tabulated quadrupole moment Q (Stone, IAEA, INDC(NDS)-0833, 2021). A site's number counts its element's sites in the structure's order.", "Spin–orbit coupling is left out, which can move the gradients at and beside Pt. In our tests it moved some heavy elements' by next to nothing, and Bi's in Bi₂Se₃ by over half.", "We haven't compared a gradient at Pt with measurement, so the known error doesn't cover it."], "caution": "Some of these results are doubtful; see the notes after them.", "values": {"sites": {"Ca1": {"Vzz_1e21_V_per_m2": 0.72, "asymmetry": 0.0, "isotope": "43Ca", "quadrupole_coupling_size_MHz": 0.709, "highest_NQR_line_MHz": 0.152}, "Ca2": {"Vzz_1e21_V_per_m2": 0.86, "asymmetry": 0.0, "isotope": "43Ca", "quadrupole_coupling_size_MHz": 0.844, "highest_NQR_line_MHz": 0.181}, "Pt": {"Vzz_1e21_V_per_m2": 27.0, "asymmetry": 0.0, "Vzz_axis": "along c"}, "Ga": {"Vzz_1e21_V_per_m2": 14.0, "asymmetry": 0.0, "isotope": "69Ga", "quadrupole_coupling_size_MHz": 58.0, "highest_NQR_line_MHz": 29.0}}}, "structure": {"cell": {"a": 4.325, "c": 21.119}, "sites": [["Ca", "3a", 0, 0, 0], ["Ca", "3a", 0, 0, 0.1719], ["Pt", "3a", 0, 0, 0.4188], ["Ga", "3a", 0, 0, 0.7529]], "relaxed_in": "r²SCAN+rVV10", "starting_structure": "a guess, made by putting other elements into a known structure and scaling its cell"}, "ground_state": {"method": "r²SCAN+rVV10", "program": "dft", "energy_above_hull_meV_per_atom": 100, "magnetic_order": "none"}, "notes_on_the_results": {"notes": ["By Löwdin's projections in the DFT code, Pt's d orbitals hold 9.08 electrons, and dxy + dx²−y² − (dxz + dyz)/2 − dz² is −0.11, with z along the axis of Vzz. These counts move charge from anions to cations, so they compare only between sites with like neighbours, and to about 0.03 electron. A positive imbalance makes Vzz more positive, but uneven p orbitals, which aren't counted, often outweigh it.", "The gradient at Pt is what is left of large parts that cancel.", "At Ca1, Ca2 and Ga, a coarser mesh of k-points may change the gradient by up to a quarter, or by 0.04 × 10²¹ V/m² where it is small."]}, "run_times": {"this_property": ["r²SCAN+rVV10 single point with electric field gradients (4 atoms, 8,788 k-points): 2.1 min on 4 vCPUs (Intel Xeon).", "r²SCAN+rVV10 single point with electric field gradients on a coarser k-mesh as a check (4 atoms, 4,000 k-points): 80 s on 4 vCPUs (Intel Xeon).", "r²SCAN+rVV10 single point (4 atoms, 2,048 k-points): 26 s on 4 vCPUs (AMD EPYC).", "Together these used 15 vCPU-minutes."]}}